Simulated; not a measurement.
{"material": "amorphous Ta₀.₆Y₀.₄O₂.₁ on 4H-SiC", "family": "amorphous insulators on GaN and silicon carbide", "design": {"channel": "4H-SiC", "host": "Ta", "guest": "Y", "share": 0.4, "nitrogen": 0}, "what": "one periodic stack of amorphous Ta₀.₆Y₀.₄O₂.₁ and 4H-SiC(0001), with two interfaces", "formula": "Ta18Y12C120H24O75Si120", "method": "Quenched from the melt with the learned potential PET-MAD, and partly relaxed in r²SCAN with the channel's inner planes held. The barriers use this stack's line-up, HSE06 edges for the channel, and dielectric-dependent PBE0 edges for the vibrating glass. The channel is two mirrored halves, whose backs are capped with hydrogen and face each other across a gap.", "check_against_measurements": {"summary": "Barriers for holes were compared with 18 photoemission values from three groups, mostly of simple oxides on GaN. A change of insulator within one group's values was 0.63 eV off, against 1.03 eV for predicting no change, but among the metal oxides alone it was hardly better than predicting no change. Barriers for electrons failed the same check (1.6 eV off, no better than no change), and oxynitrides, the interface's own dipole and the other properties are unchecked.", "properties": {"barrier for holes": {"bar": "missed, with an error in a change of 0.63 eV, where 0.5 was allowed and predicting no change gives 1.03", "least_change_taken_as_resolved": "0.65 eV"}}, "failed": {"barrier for electrons": "an error in a change of 1.63 eV, against a bar of 0.50 and 1.60 for predicting no change"}}, "known_limit": "Against 12 measured cases on GaN and SiC, ten of this method's conduction edges were within about 0.8 eV, as often high as low. MgO's was about 3 eV too low, and that of an oxide of Al and Ti 1.5 eV too high. So a change in the barrier for electrons between insulators was no better than predicting none.", "caveats": ["By our own rule, a cell is partly crystallised if its cations' strongest Bragg peak is over half a perfect crystal's. Glassy ones have 0.15 to 0.4 of it, and some lie between.", "The hybrid's gaps of these glasses can miss those of real films by about 2 eV either way. Silica's is 9.9 eV against a measured 8.9 (Afanas'ev and Stesmans, 2000), and MgO's barriers on GaN are 2.3 eV for holes and 0.1 for electrons, against a measured 1.2 and 2.8 (Supardan and colleagues, 2019)."], "quench_ps": 14.1, "partly_crystallised": false, "strongest_bragg_peak_of_the_cations": 0.445, "barriers_ev": {"electrons": 0.469, "holes": 2.151}, "r2scan_gap_at_one_k_point_ev": 2.121, "largest_force_left_ev_angstrom": 0.13, "structure_from_learned_potential": {"lattice_angstrom": [[9.228, 5.328, 0.0], [-9.228, 5.328, 0.0], [0.0, 0.0, 44.098]], "sites_fractional": [["Si", 0.0038, 0.5014, 0.6234], ["Si", 0.1664, 0.8328, 0.6227], ["Si", 0.9996, 0.9978, 0.62], ["Si", 0.1674, 0.3346, 0.6213], ["Si", 0.3345, 0.6703, 0.6216], ["Si", 0.3357, 0.17, 0.6214], ["Si", 0.5021, 0.5029, 0.6219], ["Si", 0.6648, 0.8354, 0.6213], ["Si", 0.4995, 0.0036, 0.6216], ["Si", 0.6702, 0.3355, 0.6222], ["Si", 0.8322, 0.6681, 0.6218], ["Si", 0.8377, 0.1685, 0.6224], ["C", 0.1677, 0.6678, 0.6076], ["C", 0.333, 0.0013, 0.6075], ["C", 0.167, 0.1676, 0.6071], ["C", 0.3334, 0.502, 0.608], ["C", 0.4993, 0.8364, 0.6071], ["C", 0.5036, 0.3359, 0.6074], ["C", 0.6673, 0.6699, 0.6073], ["C", 0.8334, 0.0007, 0.6074], ["C", 0.6696, 0.1679, 0.6082], ["C", 0.836, 0.5021, 0.6084], ["C", 0.0002, 0.8325, 0.6074], ["C", 0.0011, 0.3342, 0.6075], ["Si", 0.1668, 0.6668, 0.5648], ["Si", 0.3332, 1.0, 0.5647], ["Si", 0.1667, 0.1669, 0.5643], ["Si", 0.333, 0.5003, 0.5647], ["Si", 0.4995, 0.8338, 0.5643], ["Si", 0.5009, 0.3338, 0.5646], ["Si", 0.6668, 0.6672, 0.5645], ["Si", 0.8331, 0.0002, 0.5644], ["Si", 0.6672, 0.1669, 0.5648], ["Si", 0.8338, 0.5004, 0.565], ["Si", 0.0, 0.8329, 0.5644], ["Si", 0.0001, 0.3335, 0.5646], ["C", 0.1667, 0.5, 0.5502], ["C", 0.3333, 0.8333, 0.5502], ["C", 0.1667, 1.0, 0.5502], ["C", 0.3333, 0.3333, 0.5502], ["C", 0.5, 0.6667, 0.5502], ["C", 0.5, 0.1667, 0.5502], ["C", 0.6667, 0.5, 0.5502], ["C", 0.8333, 0.8333, 0.5502], ["C", 0.6667, 1.0, 0.5502], ["C", 0.8333, 0.3333, 0.5502], ["C", 0.0, 0.6667, 0.5502], ["C", 0.0, 0.1667, 0.5502], ["Si", 0.1667, 0.5, 0.5072], ["Si", 0.3333, 0.8333, 0.5072], ["Si", 0.1667, 1.0, 0.5072], ["Si", 0.3333, 0.3333, 0.5072], ["Si", 0.5, 0.6667, 0.5072], ["Si", 0.5, 0.1667, 0.5072], ["Si", 0.6667, 0.5, 0.5072], ["Si", 0.8333, 0.8333, 0.5072], ["Si", 0.6667, 1.0, 0.5072], ["Si", 0.8333, 0.3333, 0.5072], ["Si", 0.0, 0.6667, 0.5072], ["Si", 0.0, 0.1667, 0.5072], ["C", 0.1667, 0.6667, 0.4929], ["C", 0.3333, 0.0, 0.4929], ["C", 0.1667, 0.1667, 0.4929], ["C", 0.3333, 0.5, 0.4929], ["C", 0.5, 0.8333, 0.4929], ["C", 0.5, 0.3333, 0.4929], ["C", 0.6667, 0.6667, 0.4929], ["C", 0.8333, 0.0, 0.4929], ["C", 0.6667, 0.1667, 0.4929], ["C", 0.8333, 0.5, 0.4929], ["C", 0.0, 0.8333, 0.4929], ["C", 0.0, 0.3333, 0.4929], ["Si", 0.1667, 0.6667, 0.4501], ["Si", 0.3333, 0.0, 0.4501], ["Si", 0.1667, 0.1667, 0.4501], ["Si", 0.3333, 0.5, 0.4501], ["Si", 0.5, 0.8333, 0.4501], ["Si", 0.5, 0.3333, 0.4501], ["Si", 0.6667, 0.6667, 0.4501], ["Si", 0.8333, 0.0, 0.4501], ["Si", 0.6667, 0.1667, 0.4501], ["Si", 0.8333, 0.5, 0.4501], ["Si", 0.0, 0.8333, 0.4501], ["Si", 0.0, 0.3333, 0.4501], ["C", 1.0, 0.5, 0.436], ["C", 0.1667, 0.8333, 0.436], ["C", 0.0, 0.0, 0.436], ["C", 0.1667, 0.3333, 0.436], ["C", 0.3333, 0.6667, 0.436], ["C", 0.3333, 0.1667, 0.436], ["C", 0.5, 0.5, 0.436], ["C", 0.6667, 0.8333, 0.436], ["C", 0.5, 1.0, 0.436], ["C", 0.6667, 0.3333, 0.436], ["C", 0.8333, 0.6667, 0.436], ["C", 0.8333, 0.1667, 0.436], ["Si", 1.0, 0.5, 0.3931], ["Si", 0.1667, 0.8333, 0.3931], ["Si", 0.0, 0.0, 0.3931], ["Si", 0.1667, 0.3333, 0.3931], ["Si", 0.3333, 0.6667, 0.3931], ["Si", 0.3333, 0.1667, 0.3931], ["Si", 0.5, 0.5, 0.3931], ["Si", 0.6667, 0.8333, 0.3931], ["Si", 0.5, 1.0, 0.3931], ["Si", 0.6667, 0.3333, 0.3931], ["Si", 0.8333, 0.6667, 0.3931], ["Si", 0.8333, 0.1667, 0.3931], ["C", 0.1667, 0.6667, 0.3787], ["C", 0.3333, 0.0, 0.3787], ["C", 0.1667, 0.1667, 0.3787], ["C", 0.3333, 0.5, 0.3787], ["C", 0.5, 0.8333, 0.3787], ["C", 0.5, 0.3333, 0.3787], ["C", 0.6667, 0.6667, 0.3787], ["C", 0.8333, 0.0, 0.3787], ["C", 0.6667, 0.1667, 0.3787], ["C", 0.8333, 0.5, 0.3787], ["C", 0.0, 0.8333, 0.3787], ["C", 0.0, 0.3333, 0.3787], ["H", 0.1667, 0.6667, 0.3545], ["H", 0.3333, 0.0, 0.3545], ["H", 0.1667, 0.1667, 0.3545], ["H", 0.3333, 0.5, 0.3545], ["H", 0.5, 0.8333, 0.3545], ["H", 0.5, 0.3333, 0.3545], ["H", 0.6667, 0.6667, 0.3545], ["H", 0.8333, 0.0, 0.3545], ["H", 0.6667, 0.1667, 0.3545], ["H", 0.8333, 0.5, 0.3545], ["H", 0.0, 0.8333, 0.3545], ["H", 0.0, 0.3333, 0.3545], ["Si", 0.0018, 0.5075, 0.9986], ["Si", 0.1682, 0.8352, 0.9983], ["Si", 0.0002, 0.0035, 0.999], ["Si", 0.1708, 0.3436, 0.9986], ["Si", 0.3356, 0.6711, 0.0039], ["Si", 0.3378, 0.176, 0.9971], ["Si", 0.5, 0.507, 0.0031], ["Si", 0.6706, 0.837, 0.0017], ["Si", 0.5031, 0.0017, 0.9993], ["Si", 0.6663, 0.3451, 0.0007], ["Si", 0.8368, 0.6724, 0.0031], ["Si", 0.8318, 0.1707, 0.9974], ["C", 0.1668, 0.671, 0.0145], ["C", 0.3353, 0.0048, 0.0116], ["C", 0.1684, 0.1724, 0.0118], ["C", 0.3328, 0.5031, 0.0163], ["C", 0.5044, 0.8384, 0.0154], ["C", 0.4987, 0.3379, 0.0148], ["C", 0.669, 0.6712, 0.0159], ["C", 0.8358, 0.0064, 0.0138], ["C", 0.6667, 0.1731, 0.0128], ["C", 0.8362, 0.5047, 0.015], ["C", 0.0054, 0.8402, 0.0144], ["C", 0.0002, 0.3376, 0.0122], ["Si", 0.1658, 0.6673, 0.0572], ["Si", 0.3335, 0.001, 0.056], ["Si", 0.1669, 0.1677, 0.056], ["Si", 0.3325, 0.4996, 0.0581], ["Si", 0.5012, 0.8347, 0.0577], ["Si", 0.4993, 0.3332, 0.0573], ["Si", 0.667, 0.6675, 0.0581], ["Si", 0.8342, 0.0018, 0.0568], ["Si", 0.6667, 0.1678, 0.0564], ["Si", 0.8341, 0.5003, 0.0574], ["Si", 0.0018, 0.835, 0.0571], ["Si", 0.9999, 0.3338, 0.056], ["C", 0.1667, 0.5, 0.0712], ["C", 0.3333, 0.8333, 0.0712], ["C", 0.1667, 1.0, 0.0712], ["C", 0.3333, 0.3333, 0.0712], ["C", 0.5, 0.6667, 0.0712], ["C", 0.5, 0.1667, 0.0712], ["C", 0.6667, 0.5, 0.0712], ["C", 0.8333, 0.8333, 0.0712], ["C", 0.6667, 1.0, 0.0712], ["C", 0.8333, 0.3333, 0.0712], ["C", 0.0, 0.6667, 0.0712], ["C", 0.0, 0.1667, 0.0712], ["Si", 0.1667, 0.5, 0.1142], ["Si", 0.3333, 0.8333, 0.1142], ["Si", 0.1667, 1.0, 0.1142], ["Si", 0.3333, 0.3333, 0.1142], ["Si", 0.5, 0.6667, 0.1142], ["Si", 0.5, 0.1667, 0.1142], ["Si", 0.6667, 0.5, 0.1142], ["Si", 0.8333, 0.8333, 0.1142], ["Si", 0.6667, 1.0, 0.1142], ["Si", 0.8333, 0.3333, 0.1142], ["Si", 0.0, 0.6667, 0.1142], ["Si", 0.0, 0.1667, 0.1142], ["C", 0.1667, 0.6667, 0.1285], ["C", 0.3333, 0.0, 0.1285], ["C", 0.1667, 0.1667, 0.1285], ["C", 0.3333, 0.5, 0.1285], ["C", 0.5, 0.8333, 0.1285], ["C", 0.5, 0.3333, 0.1285], ["C", 0.6667, 0.6667, 0.1285], ["C", 0.8333, 0.0, 0.1285], ["C", 0.6667, 0.1667, 0.1285], ["C", 0.8333, 0.5, 0.1285], ["C", 0.0, 0.8333, 0.1285], ["C", 0.0, 0.3333, 0.1285], ["Si", 0.1667, 0.6667, 0.1713], ["Si", 0.3333, 0.0, 0.1713], ["Si", 0.1667, 0.1667, 0.1713], ["Si", 0.3333, 0.5, 0.1713], ["Si", 0.5, 0.8333, 0.1713], ["Si", 0.5, 0.3333, 0.1713], ["Si", 0.6667, 0.6667, 0.1713], ["Si", 0.8333, 0.0, 0.1713], ["Si", 0.6667, 0.1667, 0.1713], ["Si", 0.8333, 0.5, 0.1713], ["Si", 0.0, 0.8333, 0.1713], ["Si", 0.0, 0.3333, 0.1713], ["C", 1.0, 0.5, 0.1854], ["C", 0.1667, 0.8333, 0.1854], ["C", 0.0, 0.0, 0.1854], ["C", 0.1667, 0.3333, 0.1854], ["C", 0.3333, 0.6667, 0.1854], ["C", 0.3333, 0.1667, 0.1854], ["C", 0.5, 0.5, 0.1854], ["C", 0.6667, 0.8333, 0.1854], ["C", 0.5, 1.0, 0.1854], ["C", 0.6667, 0.3333, 0.1854], ["C", 0.8333, 0.6667, 0.1854], ["C", 0.8333, 0.1667, 0.1854], ["Si", 1.0, 0.5, 0.2284], ["Si", 0.1667, 0.8333, 0.2284], ["Si", 0.0, 0.0, 0.2284], ["Si", 0.1667, 0.3333, 0.2284], ["Si", 0.3333, 0.6667, 0.2284], ["Si", 0.3333, 0.1667, 0.2284], ["Si", 0.5, 0.5, 0.2284], ["Si", 0.6667, 0.8333, 0.2284], ["Si", 0.5, 1.0, 0.2284], ["Si", 0.6667, 0.3333, 0.2284], ["Si", 0.8333, 0.6667, 0.2284], ["Si", 0.8333, 0.1667, 0.2284], ["C", 0.1667, 0.6667, 0.2427], ["C", 0.3333, 0.0, 0.2427], ["C", 0.1667, 0.1667, 0.2427], ["C", 0.3333, 0.5, 0.2427], ["C", 0.5, 0.8333, 0.2427], ["C", 0.5, 0.3333, 0.2427], ["C", 0.6667, 0.6667, 0.2427], ["C", 0.8333, 0.0, 0.2427], ["C", 0.6667, 0.1667, 0.2427], ["C", 0.8333, 0.5, 0.2427], ["C", 0.0, 0.8333, 0.2427], ["C", 0.0, 0.3333, 0.2427], ["H", 0.1667, 0.6667, 0.267], ["H", 0.3333, 0.0, 0.267], ["H", 0.1667, 0.1667, 0.267], ["H", 0.3333, 0.5, 0.267], ["H", 0.5, 0.8333, 0.267], ["H", 0.5, 0.3333, 0.267], ["H", 0.6667, 0.6667, 0.267], ["H", 0.8333, 0.0, 0.267], ["H", 0.6667, 0.1667, 0.267], ["H", 0.8333, 0.5, 0.267], ["H", 0.0, 0.8333, 0.267], ["H", 0.0, 0.3333, 0.267], ["O", 0.991, 0.996, 0.6579], ["O", 0.6906, 0.6197, 0.918], ["O", 0.3878, 0.4229, 0.9146], ["Y", 0.1662, 0.5878, 0.6965], ["O", 0.9812, 0.1614, 0.8325], ["O", 0.9455, 0.9819, 0.7768], ["Ta", 0.2703, 0.8294, 0.7583], ["O", 0.466, 0.8885, 0.7679], ["O", 0.1458, 0.989, 0.8431], ["Y", 0.9615, 0.4911, 0.856], ["O", 0.2114, 0.6398, 0.8462], ["Y", 0.4591, 0.5688, 0.7504], ["O", 0.3788, 0.3187, 0.7538], ["O", 0.3399, 0.6683, 0.9674], ["Ta", 0.352, 0.5892, 0.8345], ["O", 0.235, 0.8338, 0.8005], ["O", 0.9357, 0.1371, 0.7197], ["O", 0.8153, 0.1671, 0.9604], ["O", 0.5973, 0.4748, 0.7943], ["Ta", 0.5048, 0.8431, 0.6855], ["O", 0.8512, 0.8339, 0.7178], ["O", 0.5457, 0.7577, 0.7174], ["O", 0.0076, 0.8468, 0.9162], ["O", 0.6702, 0.7486, 0.7708], ["O", 0.4961, 0.1434, 0.7917], ["O", 0.1841, 0.5707, 0.9151], ["Ta", 0.5321, 0.978, 0.8097], ["O", 0.7231, 0.4409, 0.8553], ["Ta", 0.8415, 0.7882, 0.7886], ["O", 0.3466, 0.6873, 0.6597], ["O", 0.0164, 0.2907, 0.7711], ["O", 0.6973, 0.1162, 0.8366], ["O", 0.1608, 0.3234, 0.6596], ["O", 0.5018, 0.5053, 0.658], ["O", 0.9063, 0.6692, 0.7754], ["O", 0.6274, 0.0591, 0.9018], ["Ta", 0.1037, 0.7019, 0.9231], ["O", 0.194, 0.3768, 0.9615], ["Ta", 0.43, 0.2729, 0.7921], ["Ta", 0.2141, 0.1961, 0.8527], ["O", 0.6384, 0.0263, 0.7067], ["O", 0.3277, 0.1668, 0.8836], ["O", 0.0187, 0.4986, 0.6596], ["O", 0.5001, 0.0079, 0.6596], ["O", 0.1667, 0.8225, 0.9606], ["O", 0.476, 0.7395, 0.918], ["O", 0.7217, 0.0583, 0.7834], ["O", 0.4863, 0.1901, 0.7082], ["O", 0.2435, 0.3916, 0.85], ["O", 0.4991, 0.8032, 0.8258], ["Ta", 0.837, 0.8079, 0.9352], ["O", 0.5125, 0.9792, 0.9624], ["O", 0.8401, 0.6876, 0.9666], ["O", 0.889, 0.3037, 0.8867], ["Ta", 0.6037, 0.925, 0.9315], ["O", 0.3314, 0.8265, 0.7098], ["Ta", 0.5576, 0.4345, 0.9321], ["Y", 0.8236, 0.3434, 0.9307], ["O", 0.8237, 0.6715, 0.6588], ["O", 0.6801, 0.3286, 0.6595], ["O", 0.6645, 0.3773, 0.9641], ["O", 0.3478, 0.5426, 0.7949], ["O", 0.9971, 0.5192, 0.9616], ["O", 0.7839, 0.3193, 0.724], ["O", 0.0782, 0.1446, 0.8862], ["Y", 0.1273, 0.1731, 0.7539], ["O", 0.8922, 0.3882, 0.8092], ["O", 0.2121, 0.8227, 0.891], ["O", 0.2332, 0.1924, 0.8034], ["O", 0.9331, 0.5665, 0.906], ["O", 0.9368, 0.6098, 0.7147], ["Y", 0.5534, 0.1948, 0.8675], ["O", 0.6839, 0.8387, 0.9641], ["O", 0.6164, 0.5285, 0.7178], ["O", 0.4156, 0.9903, 0.8433], ["Ta", 0.1912, 0.8406, 0.8444], ["O", 0.6095, 0.3192, 0.9098], ["Y", 0.3968, 0.3592, 0.6935], ["Ta", 0.657, 0.2103, 0.6945], ["O", 0.7767, 0.7308, 0.8289], ["O", 0.4963, 0.5177, 0.9661], ["Ta", 0.8887, 0.2112, 0.803], ["Ta", 0.3212, 0.5433, 0.9352], ["Y", 0.8463, 0.0967, 0.8746], ["O", 0.7805, 0.9298, 0.9125], ["O", 0.5148, 0.5864, 0.8556], ["Ta", 0.6338, 0.5298, 0.8362], ["O", 0.2178, 0.9604, 0.744], ["O", 0.3477, 0.1947, 0.9599], ["O", 0.1525, 0.6289, 0.7498], ["O", 0.8558, 0.1687, 0.6602], ["Ta", 0.0172, 0.1536, 0.6817], ["Y", 0.9221, 0.4868, 0.7583], ["Y", 0.7394, 0.9467, 0.7404], ["O", 0.0016, 0.7012, 0.8432], ["Ta", 0.8008, 0.6574, 0.7014], ["O", 0.336, 0.1747, 0.658], ["Y", 0.1826, 0.0877, 0.923], ["Y", 0.2671, 0.9975, 0.6928], ["O", 0.1641, 0.8316, 0.6592], ["O", 0.6474, 0.8422, 0.6584], ["O", 0.9906, 0.9897, 0.9614], ["O", 0.4512, 0.3123, 0.8374], ["O", 0.1761, 0.1532, 0.705], ["O", 0.2854, 0.4754, 0.716]]}, "structure_after_r2scan": {"lattice_angstrom": [[9.228, 5.328, 0.0], [-9.228, 5.328, 0.0], [0.0, 0.0, 44.098]], "sites_fractional": [["Si", 0.0028, 0.4983, 0.6228], ["Si", 0.1652, 0.8299, 0.6222], ["Si", 0.9978, 0.9946, 0.6195], ["Si", 0.1653, 0.3304, 0.6211], ["Si", 0.3329, 0.6662, 0.6211], ["Si", 0.3352, 0.1658, 0.6211], ["Si", 0.5004, 0.4985, 0.6218], ["Si", 0.6637, 0.8313, 0.6208], ["Si", 0.4984, 0.999, 0.6215], ["Si", 0.6691, 0.3316, 0.6221], ["Si", 0.8309, 0.664, 0.6217], ["Si", 0.836, 0.1653, 0.6224], ["C", 0.1668, 0.6651, 0.6074], ["C", 0.3325, 0.9979, 0.6073], ["C", 0.1662, 0.1642, 0.6071], ["C", 0.332, 0.4982, 0.6079], ["C", 0.4985, 0.8327, 0.6069], ["C", 0.5026, 0.3325, 0.6073], ["C", 0.6661, 0.6661, 0.6073], ["C", 0.8319, 0.9979, 0.6073], ["C", 0.6681, 0.1643, 0.6082], ["C", 0.8347, 0.4989, 0.6083], ["C", 0.9985, 0.8294, 0.6073], ["C", 0.9996, 0.3309, 0.6074], ["Si", 0.1666, 0.6663, 0.5647], ["Si", 0.3332, 0.9994, 0.5646], ["Si", 0.1666, 0.1664, 0.5643], ["Si", 0.3326, 0.4996, 0.5646], ["Si", 0.4993, 0.8332, 0.5642], ["Si", 0.5009, 0.3333, 0.5646], ["Si", 0.6666, 0.6665, 0.5645], ["Si", 0.8328, 0.9998, 0.5643], ["Si", 0.6671, 0.1662, 0.5648], ["Si", 0.8336, 0.4998, 0.565], ["Si", 0.9997, 0.8323, 0.5644], ["Si", 0.9997, 0.3328, 0.5646], ["C", 0.1667, 0.5, 0.5502], ["C", 0.3333, 0.8333, 0.5502], ["C", 0.1667, 1.0, 0.5502], ["C", 0.3333, 0.3333, 0.5502], ["C", 0.5, 0.6667, 0.5502], ["C", 0.5, 0.1667, 0.5502], ["C", 0.6667, 0.5, 0.5502], ["C", 0.8333, 0.8333, 0.5502], ["C", 0.6667, 1.0, 0.5502], ["C", 0.8333, 0.3333, 0.5502], ["C", 0.0, 0.6667, 0.5502], ["C", 0.0, 0.1667, 0.5502], ["Si", 0.1667, 0.5, 0.5072], ["Si", 0.3333, 0.8333, 0.5072], ["Si", 0.1667, 1.0, 0.5072], ["Si", 0.3333, 0.3333, 0.5072], ["Si", 0.5, 0.6667, 0.5072], ["Si", 0.5, 0.1667, 0.5072], ["Si", 0.6667, 0.5, 0.5072], ["Si", 0.8333, 0.8333, 0.5072], ["Si", 0.6667, 1.0, 0.5072], ["Si", 0.8333, 0.3333, 0.5072], ["Si", 0.0, 0.6667, 0.5072], ["Si", 0.0, 0.1667, 0.5072], ["C", 0.1667, 0.6667, 0.4929], ["C", 0.3333, 0.0, 0.4929], ["C", 0.1667, 0.1667, 0.4929], ["C", 0.3333, 0.5, 0.4929], ["C", 0.5, 0.8333, 0.4929], ["C", 0.5, 0.3333, 0.4929], ["C", 0.6667, 0.6667, 0.4929], ["C", 0.8333, 0.0, 0.4929], ["C", 0.6667, 0.1667, 0.4929], ["C", 0.8333, 0.5, 0.4929], ["C", 0.0, 0.8333, 0.4929], ["C", 0.0, 0.3333, 0.4929], ["Si", 0.1667, 0.6667, 0.4501], ["Si", 0.3333, 0.0, 0.4501], ["Si", 0.1667, 0.1667, 0.4501], ["Si", 0.3333, 0.5, 0.4501], ["Si", 0.5, 0.8333, 0.4501], ["Si", 0.5, 0.3333, 0.4501], ["Si", 0.6667, 0.6667, 0.4501], ["Si", 0.8333, 0.0, 0.4501], ["Si", 0.6667, 0.1667, 0.4501], ["Si", 0.8333, 0.5, 0.4501], ["Si", 0.0, 0.8333, 0.4501], ["Si", 0.0, 0.3333, 0.4501], ["C", 1.0, 0.5, 0.436], ["C", 0.1667, 0.8333, 0.436], ["C", 0.0, 0.0, 0.436], ["C", 0.1667, 0.3333, 0.436], ["C", 0.3333, 0.6667, 0.436], ["C", 0.3333, 0.1667, 0.436], ["C", 0.5, 0.5, 0.436], ["C", 0.6667, 0.8333, 0.436], ["C", 0.5, 1.0, 0.436], ["C", 0.6667, 0.3333, 0.436], ["C", 0.8333, 0.6667, 0.436], ["C", 0.8333, 0.1667, 0.436], ["Si", 1.0, 0.5, 0.3931], ["Si", 0.1667, 0.8333, 0.3931], ["Si", 0.0, 0.0, 0.3931], ["Si", 0.1667, 0.3333, 0.3931], ["Si", 0.3333, 0.6667, 0.3931], ["Si", 0.3333, 0.1667, 0.3931], ["Si", 0.5, 0.5, 0.3931], ["Si", 0.6667, 0.8333, 0.3931], ["Si", 0.5, 1.0, 0.3931], ["Si", 0.6667, 0.3333, 0.3931], ["Si", 0.8333, 0.6667, 0.3931], ["Si", 0.8333, 0.1667, 0.3931], ["C", 0.1667, 0.6667, 0.3787], ["C", 0.3333, 0.0, 0.3787], ["C", 0.1667, 0.1667, 0.3787], ["C", 0.3333, 0.5, 0.3787], ["C", 0.5, 0.8333, 0.3787], ["C", 0.5, 0.3333, 0.3787], ["C", 0.6667, 0.6667, 0.3787], ["C", 0.8333, 0.0, 0.3787], ["C", 0.6667, 0.1667, 0.3787], ["C", 0.8333, 0.5, 0.3787], ["C", 0.0, 0.8333, 0.3787], ["C", 0.0, 0.3333, 0.3787], ["H", 0.1667, 0.6667, 0.3545], ["H", 0.3333, 0.0, 0.3545], ["H", 0.1667, 0.1667, 0.3545], ["H", 0.3333, 0.5, 0.3545], ["H", 0.5, 0.8333, 0.3545], ["H", 0.5, 0.3333, 0.3545], ["H", 0.6667, 0.6667, 0.3545], ["H", 0.8333, 0.0, 0.3545], ["H", 0.6667, 0.1667, 0.3545], ["H", 0.8333, 0.5, 0.3545], ["H", 0.0, 0.8333, 0.3545], ["H", 0.0, 0.3333, 0.3545], ["Si", 0.0001, 0.5042, 0.9988], ["Si", 0.1659, 0.8322, 0.9977], ["Si", 0.9972, 0.9977, 0.998], ["Si", 0.1678, 0.339, 0.999], ["Si", 0.3334, 0.6672, 0.003], ["Si", 0.3374, 0.1737, 0.9969], ["Si", 0.498, 0.5036, 0.0028], ["Si", 0.6682, 0.8328, 0.0016], ["Si", 0.5016, 0.9974, 0.9988], ["Si", 0.6649, 0.3398, 0.0011], ["Si", 0.8341, 0.6676, 0.0036], ["Si", 0.831, 0.1675, 0.9976], ["C", 0.1659, 0.6689, 0.0141], ["C", 0.3341, 0.0021, 0.011], ["C", 0.1665, 0.168, 0.0113], ["C", 0.3314, 0.5003, 0.0161], ["C", 0.5019, 0.8343, 0.015], ["C", 0.4976, 0.3351, 0.0148], ["C", 0.6667, 0.6676, 0.0159], ["C", 0.8342, 0.0025, 0.0134], ["C", 0.665, 0.1688, 0.0129], ["C", 0.8344, 0.5007, 0.0152], ["C", 0.0033, 0.8363, 0.0142], ["C", 0.9987, 0.3349, 0.0125], ["Si", 0.1657, 0.667, 0.057], ["Si", 0.3333, 0.0005, 0.0558], ["Si", 0.1665, 0.1666, 0.0558], ["Si", 0.3324, 0.4994, 0.058], ["Si", 0.5007, 0.8339, 0.0575], ["Si", 0.4989, 0.3328, 0.0573], ["Si", 0.6664, 0.6668, 0.0581], ["Si", 0.834, 0.001, 0.0566], ["Si", 0.6662, 0.1668, 0.0564], ["Si", 0.8339, 0.4996, 0.0575], ["Si", 0.0015, 0.8345, 0.057], ["Si", 0.9996, 0.3335, 0.0562], ["C", 0.1667, 0.5, 0.0712], ["C", 0.3333, 0.8333, 0.0712], ["C", 0.1667, 1.0, 0.0712], ["C", 0.3333, 0.3333, 0.0712], ["C", 0.5, 0.6667, 0.0712], ["C", 0.5, 0.1667, 0.0712], ["C", 0.6667, 0.5, 0.0712], ["C", 0.8333, 0.8333, 0.0712], ["C", 0.6667, 1.0, 0.0712], ["C", 0.8333, 0.3333, 0.0712], ["C", 0.0, 0.6667, 0.0712], ["C", 0.0, 0.1667, 0.0712], ["Si", 0.1667, 0.5, 0.1142], ["Si", 0.3333, 0.8333, 0.1142], ["Si", 0.1667, 1.0, 0.1142], ["Si", 0.3333, 0.3333, 0.1142], ["Si", 0.5, 0.6667, 0.1142], ["Si", 0.5, 0.1667, 0.1142], ["Si", 0.6667, 0.5, 0.1142], ["Si", 0.8333, 0.8333, 0.1142], ["Si", 0.6667, 1.0, 0.1142], ["Si", 0.8333, 0.3333, 0.1142], ["Si", 0.0, 0.6667, 0.1142], ["Si", 0.0, 0.1667, 0.1142], ["C", 0.1667, 0.6667, 0.1285], ["C", 0.3333, 0.0, 0.1285], ["C", 0.1667, 0.1667, 0.1285], ["C", 0.3333, 0.5, 0.1285], ["C", 0.5, 0.8333, 0.1285], ["C", 0.5, 0.3333, 0.1285], ["C", 0.6667, 0.6667, 0.1285], ["C", 0.8333, 0.0, 0.1285], ["C", 0.6667, 0.1667, 0.1285], ["C", 0.8333, 0.5, 0.1285], ["C", 0.0, 0.8333, 0.1285], ["C", 0.0, 0.3333, 0.1285], ["Si", 0.1667, 0.6667, 0.1713], ["Si", 0.3333, 0.0, 0.1713], ["Si", 0.1667, 0.1667, 0.1713], ["Si", 0.3333, 0.5, 0.1713], ["Si", 0.5, 0.8333, 0.1713], ["Si", 0.5, 0.3333, 0.1713], ["Si", 0.6667, 0.6667, 0.1713], ["Si", 0.8333, 0.0, 0.1713], ["Si", 0.6667, 0.1667, 0.1713], ["Si", 0.8333, 0.5, 0.1713], ["Si", 0.0, 0.8333, 0.1713], ["Si", 0.0, 0.3333, 0.1713], ["C", 1.0, 0.5, 0.1854], ["C", 0.1667, 0.8333, 0.1854], ["C", 0.0, 0.0, 0.1854], ["C", 0.1667, 0.3333, 0.1854], ["C", 0.3333, 0.6667, 0.1854], ["C", 0.3333, 0.1667, 0.1854], ["C", 0.5, 0.5, 0.1854], ["C", 0.6667, 0.8333, 0.1854], ["C", 0.5, 1.0, 0.1854], ["C", 0.6667, 0.3333, 0.1854], ["C", 0.8333, 0.6667, 0.1854], ["C", 0.8333, 0.1667, 0.1854], ["Si", 1.0, 0.5, 0.2284], ["Si", 0.1667, 0.8333, 0.2284], ["Si", 0.0, 0.0, 0.2284], ["Si", 0.1667, 0.3333, 0.2284], ["Si", 0.3333, 0.6667, 0.2284], ["Si", 0.3333, 0.1667, 0.2284], ["Si", 0.5, 0.5, 0.2284], ["Si", 0.6667, 0.8333, 0.2284], ["Si", 0.5, 1.0, 0.2284], ["Si", 0.6667, 0.3333, 0.2284], ["Si", 0.8333, 0.6667, 0.2284], ["Si", 0.8333, 0.1667, 0.2284], ["C", 0.1667, 0.6667, 0.2427], ["C", 0.3333, 0.0, 0.2427], ["C", 0.1667, 0.1667, 0.2427], ["C", 0.3333, 0.5, 0.2427], ["C", 0.5, 0.8333, 0.2427], ["C", 0.5, 0.3333, 0.2427], ["C", 0.6667, 0.6667, 0.2427], ["C", 0.8333, 0.0, 0.2427], ["C", 0.6667, 0.1667, 0.2427], ["C", 0.8333, 0.5, 0.2427], ["C", 0.0, 0.8333, 0.2427], ["C", 0.0, 0.3333, 0.2427], ["H", 0.1667, 0.6667, 0.267], ["H", 0.3333, 0.0, 0.267], ["H", 0.1667, 0.1667, 0.267], ["H", 0.3333, 0.5, 0.267], ["H", 0.5, 0.8333, 0.267], ["H", 0.5, 0.3333, 0.267], ["H", 0.6667, 0.6667, 0.267], ["H", 0.8333, 0.0, 0.267], ["H", 0.6667, 0.1667, 0.267], ["H", 0.8333, 0.5, 0.267], ["H", 0.0, 0.8333, 0.267], ["H", 0.0, 0.3333, 0.267], ["O", 0.9863, 0.9909, 0.6574], ["O", 0.6761, 0.5925, 0.9193], ["O", 0.3752, 0.4045, 0.9144], ["Y", 0.1642, 0.572, 0.6955], ["O", 0.9767, 0.1286, 0.8339], ["O", 0.9344, 0.948, 0.7779], ["Ta", 0.2662, 0.8118, 0.7578], ["O", 0.4594, 0.8666, 0.7682], ["O", 0.1417, 0.9626, 0.8437], ["Y", 0.9572, 0.4641, 0.8561], ["O", 0.2092, 0.6183, 0.8462], ["Y", 0.4472, 0.5442, 0.7502], ["O", 0.3727, 0.295, 0.7542], ["O", 0.3349, 0.6614, 0.9663], ["Ta", 0.3459, 0.5619, 0.8346], ["O", 0.2209, 0.8095, 0.7996], ["O", 0.9322, 0.1105, 0.72], ["O", 0.8185, 0.1656, 0.9607], ["O", 0.5913, 0.4481, 0.7952], ["Ta", 0.5043, 0.8293, 0.6855], ["O", 0.8485, 0.8106, 0.7188], ["O", 0.541, 0.7379, 0.7169], ["O", 0.9889, 0.8167, 0.9155], ["O", 0.6589, 0.7203, 0.7704], ["O", 0.4922, 0.1178, 0.7918], ["O", 0.1738, 0.5494, 0.915], ["Ta", 0.5319, 0.9547, 0.8102], ["O", 0.7179, 0.4076, 0.8547], ["Ta", 0.8272, 0.7533, 0.7886], ["O", 0.3441, 0.6802, 0.6592], ["O", 0.0219, 0.2524, 0.7721], ["O", 0.6949, 0.091, 0.837], ["O", 0.1563, 0.3155, 0.6594], ["O", 0.4989, 0.4969, 0.6579], ["O", 0.8911, 0.6348, 0.7745], ["O", 0.6172, 0.0366, 0.9012], ["Ta", 0.0934, 0.6813, 0.9239], ["O", 0.1865, 0.3674, 0.962], ["Ta", 0.4239, 0.2462, 0.7923], ["Ta", 0.2048, 0.1662, 0.8537], ["O", 0.6379, 0.0094, 0.7068], ["O", 0.3212, 0.1406, 0.8845], ["O", 0.0172, 0.494, 0.659], ["O", 0.4994, 0.9989, 0.6597], ["O", 0.1635, 0.823, 0.9597], ["O", 0.4651, 0.7217, 0.9165], ["O", 0.7203, 0.0359, 0.7833], ["O", 0.4959, 0.1779, 0.7075], ["O", 0.2353, 0.3629, 0.849], ["O", 0.4956, 0.7774, 0.825], ["Ta", 0.8198, 0.7807, 0.9347], ["O", 0.5094, 0.972, 0.9618], ["O", 0.834, 0.6738, 0.967], ["O", 0.8829, 0.2818, 0.8877], ["Ta", 0.5912, 0.9038, 0.9313], ["O", 0.3293, 0.8124, 0.7099], ["Ta", 0.5355, 0.4011, 0.9334], ["Y", 0.818, 0.3316, 0.931], ["O", 0.8225, 0.6628, 0.6589], ["O", 0.6794, 0.3217, 0.6595], ["O", 0.6609, 0.3642, 0.9642], ["O", 0.3398, 0.5176, 0.795], ["O", 0.9948, 0.5156, 0.9615], ["O", 0.7938, 0.3029, 0.7225], ["O", 0.0716, 0.1155, 0.8876], ["Y", 0.1235, 0.1271, 0.7536], ["O", 0.8994, 0.362, 0.8086], ["O", 0.2033, 0.8003, 0.8916], ["O", 0.2279, 0.1613, 0.8038], ["O", 0.9275, 0.547, 0.9051], ["O", 0.935, 0.5903, 0.7143], ["Y", 0.5466, 0.1666, 0.8684], ["O", 0.6758, 0.8255, 0.9639], ["O", 0.6134, 0.5094, 0.7175], ["O", 0.4096, 0.9614, 0.843], ["Ta", 0.1855, 0.8128, 0.8441], ["O", 0.5992, 0.2982, 0.91], ["Y", 0.3995, 0.3462, 0.6928], ["Ta", 0.6646, 0.1964, 0.6928], ["O", 0.7667, 0.6969, 0.8291], ["O", 0.4892, 0.508, 0.9656], ["Ta", 0.8917, 0.1822, 0.8032], ["Ta", 0.3133, 0.5269, 0.9353], ["Y", 0.8419, 0.0755, 0.8758], ["O", 0.767, 0.9069, 0.9124], ["O", 0.507, 0.5592, 0.8559], ["Ta", 0.6245, 0.4972, 0.8372], ["O", 0.2149, 0.9466, 0.7438], ["O", 0.3527, 0.1955, 0.959], ["O", 0.1518, 0.6107, 0.7492], ["O", 0.8506, 0.1631, 0.6606], ["Ta", 0.0177, 0.1449, 0.682], ["Y", 0.9229, 0.4638, 0.758], ["Y", 0.7345, 0.9229, 0.7408], ["O", 0.9959, 0.6734, 0.8428], ["Ta", 0.7984, 0.6368, 0.7013], ["O", 0.338, 0.1668, 0.6577], ["Y", 0.1731, 0.0516, 0.9241], ["Y", 0.2765, 0.9894, 0.692], ["O", 0.1631, 0.8284, 0.6587], ["O", 0.6462, 0.8343, 0.658], ["O", 0.9868, 0.9771, 0.9606], ["O", 0.4435, 0.2846, 0.838], ["O", 0.176, 0.1385, 0.7039], ["O", 0.2842, 0.4605, 0.7142]]}, "definitions": "The barrier for holes is the channel's valence edge less the insulator's, and that for electrons is the insulator's conduction edge less the channel's. By our own rule, the glass's valence edge passes over one filled level for every 20 anions, which in oxides usually puts it 0.2 to 0.7 eV under the highest, and with nitrogen can put it further. Its conduction edge passes over up to as many empty levels that are spread over fewer than ten atoms.", "run_times": ["r²SCAN and HSE06 on the channel's crystal (8 atoms): 8 s on 16 vCPUs (Intel Xeon).", "melt, quench and vibrations of the glass with PET-MAD, 6 runs (99 atoms): 1,060 to 2,200 s each on 4 vCPUs (AMD EPYC, Intel Xeon).", "r²SCAN relaxation of the glass in the DFT code, 6 runs (99 atoms): 220 to 513 s each on 16 vCPUs (AMD EPYC, Intel Xeon).", "levels of the glass in the DFT code, once with HSE06 and twice with dielectric-dependent PBE0, 6 runs (99 atoms): 176 to 459 s each on 16 vCPUs (AMD EPYC, Intel Xeon).", "melt and quench of the insulator on the channel with PET-MAD, 10 runs (273 atoms): 1,175 to 2,125 s each on 16 vCPUs (AMD EPYC, Intel Xeon).", "r²SCAN relaxation of the stack in the DFT code, 10 runs (369 atoms): 215 to 579 s each on 16 vCPUs (AMD EPYC, Intel Xeon)."]}